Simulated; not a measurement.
{"formula": "Nb2Pd4Pt", "space_group": "C2/m", "property": "relaxed structure and formation energy", "method": {"name": "r²SCAN", "program": "dft", "known_error": "On alloys and other crystals with few anions or none in our tests, it missed measured formation enthalpies by 0.05 eV per atom and volumes by 1.5% on average. Its competing phases and elements may have used any of our builds. Put on one zero, their energies agreed within 0.13 meV per atom in nine of ten, but about one magnetic run in fifty ended in another state."}, "notes": ["A learned potential took the relaxation's first steps, and DFT finished it. No distortion of lower symmetry was looked for, except any that an order of spins or orbitals brings, so the crystal may be unstable against one.", "The values with spin–orbit coupling rest on a further run, with no atom moved. All the others leave it out.", "The hull is built from a list of measured and predicted phases of these elements, in the same method. Most of those were relaxed by a learned potential and then loosely by DFT, which in a few left the potential's cell as it was.", "In our tests the cohesive energies of 22 transition metals missed by 0.4 eV per atom on average, and a compound carries its elements' errors in proportion.", "The states at the Fermi level are averaged over about 0.1 eV.", "A label such as Pd1 counts that element's sites, in the structure's order.", "The formation energy is relative to bcc Nb, fcc Pd (ferromagnetic in r²SCAN, unlike the real metal; the moments lower that metal by about 10 meV per Pd atom) and fcc Pt.", "Our list of phases has no other structure of this formula, so none was compared."], "values": {"formation_energy_eV_per_atom": -0.469, "energy_above_hull_meV_per_atom": 63, "cohesive_energy_eV_per_atom": 5.46, "band_gap_eV": 0.0, "states_at_fermi_level_per_eV_per_atom": 0.76, "unenhanced_sommerfeld_coefficient_mJ_per_K2_per_mol_of_atoms": 1.78, "density_g_per_cm3": 12.3, "volume_Å3_per_atom": 15.55, "magnetic_order": "none", "formation_energy_with_spin_orbit_eV_per_atom": -0.463, "band_gap_with_spin_orbit_eV": 0.0, "states_at_fermi_level_with_spin_orbit_per_eV_per_atom": 0.77, "dimensions_of_bonding": 3, "is_polar": false, "nearest_neighbours_Å": {"Nb–Pt": 2.72, "Pd–Pd": 2.73, "Nb–Pd": 2.75}, "neighbours": {"Nb": "2 Pt at 2.72 Å, 9 Pd at 2.75 to 2.86 Å and 1 Nb at 3.06 Å [cuboctahedron]", "Pd1": "6 Pd at 2.73 to 2.88 Å, 5 Nb (2 at 2.79, 2 at 2.83 and 1 at 2.86 Å) and 1 Pt at 2.87 Å [cuboctahedron]", "Pd2": "4 Nb (2 at 2.75, 1 at 2.79 and 1 at 2.83 Å), 5 Pd (2 at 2.77, 2 at 2.78 and 1 at 2.88 Å) and 3 Pt (2 at 2.80 and 1 at 2.82 Å) [cuboctahedron]", "Pt": "4 Nb at 2.72 Å and 8 Pd (4 at 2.80, 2 at 2.82 and 2 at 2.87 Å) [cuboctahedron]"}, "shortest_distances_of_other_pairs_Å": {"Pt–Pt": 3.83}, "lowest_mixture_of_other_formulas": [{"formula": "NbPd3", "space_group": "Pmmn", "share_of_atoms": 0.571, "formation_energy_eV_per_atom": -0.442, "structure_is_from": "the Materials Project"}, {"formula": "NbPdPt", "space_group": "Cmcm", "share_of_atoms": 0.429, "formation_energy_eV_per_atom": -0.652, "structure_is_from": "OQMD"}], "energy_above_that_mixture_meV_per_atom": 63}, "structure": {"cell": {"a": 9.003, "b": 3.832, "c": 6.35, "beta": 96.39}, "sites": [["Nb", "4i", 0.4233, 0, 0.2728], ["Pd", "4i", 0.1382, 0, 0.4304], ["Pd", "4i", 0.286, 0, 0.8569], ["Pt", "2a", 0, 0, 0]], "relaxed_in": "r²SCAN", "before_relaxation": {"source": "a calculated one from the Alexandria database", "space_group": "C2/m", "cell": {"a": 9.077, "b": 3.874, "c": 6.39, "beta": 96.44}, "sites": [["Nb", "4i", 0.4238, 0, 0.2732], ["Pd", "4i", 0.138, 0, 0.4299], ["Pd", "4i", 0.2861, 0, 0.8574], ["Pt", "2a", 0, 0, 0]]}}, "notes_on_the_results": {"notes": ["No lower state came from starting with parallel or opposed spins."]}, "run_times": {"relaxation_and_ground_state": ["The learned potential PET-MAD, first guess at the structure, which DFT may not use (7 atoms): 11 s on 4 vCPUs (AMD EPYC).", "r²SCAN single point, 8 runs (7 atoms): from 9 s (320 k-points, light settings) to 28 s (810 k-points) on 4 vCPUs, summing to 2.4 min.", "r²SCAN single point, 4 runs (14 atoms, spin-polarised, light settings): from 10 s to 21 s (both of those: 150 k-points) on 16 vCPUs (AMD EPYC), summing to 60 s.", "r²SCAN relaxation, 2 runs (7 atoms, 5 steps): 8 s (360 k-points) and 20 s (810 k-points) on 16 vCPUs (AMD EPYC).", "r²SCAN single point with band energies (7 atoms, 400 k-points, bands at 546 k-points): 7 s on 16 vCPUs (AMD EPYC).", "r²SCAN single point with density of states (7 atoms, 240 k-points, 1,920-point k-mesh for the density of states): 10 s on 16 vCPUs (AMD EPYC).", "r²SCAN+SOC single point with density of states (7 atoms, 240 k-points, 1,920-point k-mesh for the density of states): 39 s on 16 vCPUs (AMD EPYC).", "Together these used 49 vCPU-minutes."]}}